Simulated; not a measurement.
{"formula": "Mg7Ga2", "space_group": "P-31m", "property": "orbital make-up of the electronic states", "method": {"name": "r²SCAN, with Löwdin's projections of the states", "program": "our DFT code", "known_error": "In our tests on 61 crystals, our DFT code and VASP agreed within 0.05 eV on a centre and 1 point on a share nine times in ten, but another choice of orbitals often changes a share by 10 to 60% of itself, and typically moves a centre by 0.1 eV, or by 0.3 for an early metal's d and 0.7 for a metal's p."}, "notes": ["Our DFT code projects the states on free atoms' orbitals, made orthogonal by Löwdin's method, and our own script averages over energy, so counts and shares are approximate.", "A shell's centre is the mean energy of the middle 80% of its filled states, over all its element's atoms, and its marks are the means around their 10% and 90% points. Its count includes its share of the bonds, so a formally empty shell has one too.", "Energies are from the Fermi level, and states are counted down to −17 eV. A shell may have gaps between its marks, so its centre is a mean and needn't be a level. Weight in a distant band can pull a mark far out, and the centre too.", "Densities of states are of both spins, and are converged to about 5%, except beside narrow peaks and in dips. Those at the Fermi level are averaged over about 0.1 eV, so beside a steep edge they take in its tail."], "caution": "Some of these results are doubtful; see the notes after them.", "structure": {"cell": {"a": 5.452, "c": 7.316}, "sites": [["Mg", "1a", 0, 0, 0], ["Mg", "6k", 0.3406, 0, 0.3231], ["Ga", "2c", "1/3", "2/3", 0]], "relaxed_in": "r²SCAN", "starting_structure": "a calculated one from the Alexandria database"}, "values": {"filled_shells": {"Ga 4s": {"electrons_per_atom": 1.6, "centre_eV": -5.75, "lower_mark_eV": -8.5, "upper_mark_eV": -1.6}, "Ga 4p": {"electrons_per_atom": 3.0, "centre_eV": -2.78, "lower_mark_eV": -6.3, "upper_mark_eV": -0.6}}, "states_at_the_fermi_level_per_eV_per_atom": 0.32, "mean_states_per_eV_per_atom_in_ranges_from_the_fermi_level": {"−1.5 to 0 eV": 0.38, "−0.3 to 0 eV": 0.38, "0 to 0.3 eV": 0.33, "0 to 1.5 eV": 0.38}, "shares_at_the_fermi_level_percent": {"Ga 4p": 29, "Ga 4s": 5, "the rest": 66}, "states_at_the_fermi_level_per_eV_per_atom_of_its_element": {"Ga 4s": 0.077, "Ga 4p": 0.42}}, "ground_state": {"method": "r²SCAN", "program": "our DFT code", "energy_above_hull_meV_per_atom": 86, "magnetic_order": "none"}, "notes_on_the_results": {"notes": ["Within 1.5 eV of the Fermi level the density of states, per eV and atom and averaged over about 0.1 eV, is highest (0.47) at +1.45 eV. Within 1.5 eV of the Fermi level it is lowest (0.28) at +0.05 eV.", "The rest of the states lies in shells that aren't named, such as most elements' outer s, or in no orbital, as between the atoms. At the Fermi level it is so large that the named shells are a poor description. Most metals' empty p shells aren't projected on, so their neighbours' counts and shares take in part of that weight."]}, "run_times": {"this_property": ["Our DFT code, r²SCAN single point with density of states (9 atoms, 320 k-points, 1,764-point k-mesh for the density of states): 14 s on 16 vCPUs (AMD EPYC)."]}}